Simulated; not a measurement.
{"formula": "Na2TiSi4O11·2H2O", "space_group": "P42_12", "property": "effective masses", "method": {"name": "r²SCAN without spin–orbit coupling or phonons, as the bare bands' conductivity masses, averaged over each edge's carriers at 300 K", "program": "The DFT code and BoltzTraP2 26.3.1"}, "notes": ["A carrier's mass is the harmonic mean over directions.", "The distance to the next band is the least at one k-point, among the states within 0.1 eV of the edge.", "A density-of-states mass gives the effective density of states at 300 K, and can lie under the conductivity mass where a band isn't parabolic.", "Values are capped at 50 mₑ. A heavier mass is only rough, and the interpolation's noise can make it far too light.", "The remaining notes are on the crystal's structure and ground state.", "A real form can lie above another if it is made at high pressure or temperature. DFT can also misrank two forms, as r²SCAN puts rutile above anatase, and hcp Co above bcc.", "In a wide-gap oxide of Ti, V, Nb, Ta, Mo or W, the gap in r²SCAN is typically 0 to 15% below the measured edge of absorption, by our tests."], "caution": "Some of these results are doubtful; see the notes after them.", "values": {"electron_mass_mₑ": "over 50", "electron_masses_by_direction_mₑ": {"in the ab plane": "over 50", "along c": "over 50"}, "electron_density_of_states_mass_mₑ": 31, "effective_density_of_conduction_states_at_300_K_per_cm3": 4.4e+21, "conduction_bottom_at": "R", "distance_to_the_next_conduction_band_eV": 0.0, "hole_mass_mₑ": 9.8, "hole_masses_by_direction_mₑ": {"in the ab plane": 13, "along c": 6.7}, "hole_density_of_states_mass_mₑ": 15, "effective_density_of_valence_states_at_300_K_per_cm3": 1.4e+21, "valence_top_at": "M", "distance_to_the_next_valence_band_eV": 0.0}, "structure": {"cell": {"a": 7.354, "c": 10.679}, "sites": [["Na", "4d", 0, 0, 0.1672], ["Ti", "2c", 0, 0.5, 0.218], ["H", "8g", 0.1284, 0.2791, 0.0128], ["Si", "8g", 0.1792, 0.7424, 0.6458], ["O", "2c", 0, 0.5, 0.0572], ["O", "4e", 0.1493, 0.1493, 0], ["O", "4f", 0.2868, 0.2868, 0.5], ["O", "8g", 0.0383, 0.2481, 0.675], ["O", "8g", 0.1131, 0.7311, 0.2619]], "relaxed_in": "r²SCAN", "starting_structure": "a measured one from the Crystallography Open Database"}, "ground_state": {"method": "r²SCAN", "program": "dft", "energy_above_hull_meV_per_atom": 11, "magnetic_order": "none"}, "notes_on_the_results": {"notes": ["Electrons, whose edge lies at R: 96 mₑ in the ab plane and 550 along c, with a harmonic mean of 130. Their density-of-states mass, with all bands and valleys, is 31.2 mₑ. Two bands meet at the edge.", "Two bands meet at the valence top.", "The remaining notes are on the crystal's structure and ground state.", "The crystal lies 11 meV per atom above another structure of this formula, a measured one (COD 9001637) in space group P2_1/c."], "on_the_method": {"known_error": "We have no test on bands as narrow as its electrons' and holes', whose masses depend strongly on the functional, and whose real carriers often hop as small polarons."}}, "run_times": {"this_property": ["r²SCAN single point with band energies, 6 runs (48 atoms, 3×3×3 k-mesh): from 11 s (bands at 6 k-points) to 2.9 min (bands at 320 k-points) on 16 vCPUs (AMD EPYC), summing to 7.3 min.", "r²SCAN single point with band energies (48 atoms, 3×3×3 k-mesh, bands at 2 k-points): 29 s on 4 vCPUs (AMD EPYC).", "BoltzTraP2, band interpolation and Boltzmann transport (48 atoms, 12 bands, 124 irreducible k-points): 8 s on 4 vCPUs (AMD EPYC).", "Together these used 2.0 vCPU-hours."]}}